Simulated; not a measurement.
{"formula": "NaOH", "space_group": "P2_1/m", "property": "shifts of the vibrations at Γ with pressure", "method": {"name": "harmonic modes at Γ, from force constants by displacements in r²SCAN+rVV10, in cells with 2% less and more volume, with the shape and atoms relaxed", "program": "The DFT code, with our own scripts for the modes and their slopes", "known_error": "In our tests on 14 insulators without moments, half of 62 measured slopes, all under 10 cm⁻¹ per GPa, were met within 0.4, and nine in ten within 1.1."}, "notes": ["A Grüneisen parameter is −d ln ν/d ln V, and a slope is that times the frequency over the bulk modulus, both at zero pressure and 0 K.", "A line whose frequency is imaginary or zero is given no shift.", "In our tests, two codes' Grüneisen parameters differed by up to 0.15 for lines above 170 cm⁻¹, and mostly by up to 0.4 for those from 90 to 150, and none under 90 was compared. For a line near 90 cm⁻¹ that pressure softens fast, they were −5.9 and −4.4.", "Polar modes are taken at their transverse frequencies.", "The cell's angles change too, so the axes' changes needn't add up to the volume's.", "A negative frequency is an imaginary one.", "Wavevectors q are in the reciprocal axes of the conventional cell.", "The remaining notes are on the crystal's structure and ground state.", "The gap in r²SCAN+rVV10 is typically 20 to 30% too narrow, by our tests."], "caution": "Some of these results are doubtful; see the notes after them.", "structure": {"cell": {"a": 3.328, "b": 3.47, "c": 5.14, "beta": 101.31}, "sites": [["Na", "2e", 0.1919, 0.25, 0.301], ["O", "2e", 0.2914, 0.25, 0.758], ["H", "2e", 0.5072, 0.25, 0.9131]], "relaxed_in": "r²SCAN+rVV10", "starting_structure": "a calculated one from the Materials Project"}, "values": {"highest_mode_slope_cm-1_per_GPa": null, "highest_mode_gruneisen_parameter": null, "least_gruneisen_parameter_of_modes_from_50_cm-1": null, "modes": [{"frequency_cm-1": -143, "symmetry": "Au", "allowed_in": "infrared", "gruneisen_parameter": null, "slope_cm-1_per_GPa": null, "kinetic_energy_and_motion": "H 60%, O 31%; turns OH groups"}, {"frequency_cm-1": 142, "symmetry": "Bg", "allowed_in": "Raman", "gruneisen_parameter": null, "slope_cm-1_per_GPa": null, "kinetic_energy_and_motion": "Na 60%, O 39%"}, {"frequency_cm-1": 148, "symmetry": "Ag", "allowed_in": "Raman", "gruneisen_parameter": null, "slope_cm-1_per_GPa": null, "kinetic_energy_and_motion": "Na 55%, O 44%"}, {"frequency_cm-1": 200, "symmetry": "Bu", "allowed_in": "infrared", "gruneisen_parameter": null, "slope_cm-1_per_GPa": null, "kinetic_energy_and_motion": "O 59%, Na 40%"}, {"frequency_cm-1": 225, "symmetry": "Ag", "allowed_in": "Raman", "gruneisen_parameter": null, "slope_cm-1_per_GPa": null, "kinetic_energy_and_motion": "Na 78%, O 21%"}, {"frequency_cm-1": 251, "symmetry": "Ag", "allowed_in": "Raman", "gruneisen_parameter": null, "slope_cm-1_per_GPa": null, "kinetic_energy_and_motion": "Na 63%, O 37%"}, {"frequency_cm-1": 255, "symmetry": "Bu", "allowed_in": "infrared", "gruneisen_parameter": null, "slope_cm-1_per_GPa": null, "kinetic_energy_and_motion": "O 54%, Na 43%; shifts OH groups"}, {"frequency_cm-1": 265, "symmetry": "Bg", "allowed_in": "Raman", "gruneisen_parameter": null, "slope_cm-1_per_GPa": null, "kinetic_energy_and_motion": "O 60%, Na 40%; shifts OH groups"}, {"frequency_cm-1": 311, "symmetry": "Ag", "allowed_in": "Raman", "gruneisen_parameter": null, "slope_cm-1_per_GPa": null, "kinetic_energy_and_motion": "O 92%; shifts OH groups"}, {"frequency_cm-1": 314, "symmetry": "Au", "allowed_in": "infrared", "gruneisen_parameter": null, "slope_cm-1_per_GPa": null, "kinetic_energy_and_motion": "H 38%, Na 33%, O 29%"}, {"frequency_cm-1": 637, "symmetry": "Ag", "allowed_in": "Raman", "gruneisen_parameter": null, "slope_cm-1_per_GPa": null, "kinetic_energy_and_motion": "H 100%; turns OH groups"}, {"frequency_cm-1": 758, "symmetry": "Bu", "allowed_in": "infrared", "gruneisen_parameter": null, "slope_cm-1_per_GPa": null, "kinetic_energy_and_motion": "H 97%; turns OH groups"}, {"frequency_cm-1": 867, "symmetry": "Bg", "allowed_in": "Raman", "gruneisen_parameter": null, "slope_cm-1_per_GPa": null, "kinetic_energy_and_motion": "H 99%; turns OH groups"}, {"frequency_cm-1": 3766, "symmetry": "Ag", "allowed_in": "Raman", "gruneisen_parameter": null, "slope_cm-1_per_GPa": null, "kinetic_energy_and_motion": "H 94%; stretches O–H"}, {"frequency_cm-1": 3775, "symmetry": "Bu", "allowed_in": "infrared", "gruneisen_parameter": null, "slope_cm-1_per_GPa": null, "kinetic_energy_and_motion": "H 94%; stretches O–H"}], "bulk_modulus_GPa": 31, "percent_change_of_axes_for_1_percent_of_volume": {"a": 0.29, "b": -0.11, "c": 0.9}}, "ground_state": {"method": "r²SCAN+rVV10", "program": "dft", "energy_above_hull_meV_per_atom": 10, "magnetic_order": "none"}, "notes_on_the_results": {"notes": ["The lines at 148, 200, 225, 637, 758, 3766 and 3775 cm⁻¹ move too unevenly on the two sides to have a single slope. Squeezing and stretching give Grüneisen parameters of 3.31 and 1.89 at 148 cm⁻¹; 2.82 and −0.54 at 200 cm⁻¹; 1.78 and 0.56 at 225 cm⁻¹; 4.69 and 1.27 at 637 cm⁻¹; 2.78 and 0.47 at 758 cm⁻¹; −0.05 and 0.05 at 3766 cm⁻¹; −0.05 and 0.05 at 3775 cm⁻¹. Any other figure for such a line is the mean of the two sides', and counts as no value.", "An imaginary frequency means that in r²SCAN+rVV10 the crystal would distort along that vibration. Moving the atoms along the vibration at 143i cm⁻¹ would lower the space group to P2_1.", "No shift counts as a value, since the structure is unstable as calculated.", "Its harmonic spectrum, by frozen waves, has a mode of 176i cm⁻¹ at q = (1/2, 0, 1/2), so the crystal may distort at 0 K, and all of this is for the undistorted structure.", "The remaining notes are on the crystal's structure and ground state.", "The crystal lies 10 meV per atom above another structure of this formula, one from the Materials Project in space group Pbcm."]}, "run_times": {"this_property": ["r²SCAN+rVV10 relaxation in a fixed cell, 9 runs (6 atoms, 616 k-points): from 6 s (1 step) to 11 s (5 steps) on 16 vCPUs (AMD EPYC), summing to 78 s.", "r²SCAN+rVV10 finite-difference Γ-point phonons with their ground state, 3 runs (6 atoms, 168 k-points): 11 to 15 s each on 16 vCPUs, summing to 38 s.", "Together these used 31 vCPU-minutes."]}}